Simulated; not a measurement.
{"material": "P6₃/mmc Mo₂GaC(0001) on P6₂22 NbSi₂(0001)", "family": "joints between two conductors", "design": {"substrate": "NbSi2", "film": "Mo2GaC", "fit": 1}, "method": "One abrupt interface between two stoichiometric slabs in vacuum, at 0 K, with the film strained to the substrate. Indices are on the axes of each space group's standard setting. Each crystal was relaxed beforehand in r²SCAN+rVV10 in VASP. The learned potential PET-MAD ranked its faces and endings, and with D3 chose the arrangement, and but for magnetic metals and some other magnets set the film's thinning and inner displacements and each slab's far face, which DFT holds as they are. r²SCAN+rVV10 in our DFT code (PAW, 480 eV, dipole correction) relaxed up to 6 Å on each side of the interface, and the same atoms of each slab alone, for up to three pairs of endings. The values are those of the pair with the highest work of separation less the cost of its two cuts, which is the potential's less what the bare slabs gain in DFT.", "check_against_measurements": {"summary": "The works were compared with published values for 30 pairs. The 6 pairs of solid elements, whose values rest on estimated surface energies, were 0.27 J/m² off (root mean square), but the 24 of a metal on a carbide, nitride or boride, mostly measured as liquid drops and then raised by 28% (the median by which the solid metals' calculated surface energies exceed their liquids' measured surface tensions), were 1.3 J/m² too high on average, and their differences hardly beat predicting none (1.15 against 1.26 J/m²). The work functions of 41 faces, nearly all of elements, were 0.31 eV off, and 0.11 eV too low on average. Works between other compounds, and the distance, are unchecked. About a fifth of the library was added after this comparison: most of its magnets, ordered alloys and semimetals, every crystal of over 24 atoms, and those with Pr, Nd or a noble gas.", "properties": {"work of separation": {"bar": "missed, with an error in a change of 1.18 J/m², against a bar of 0.45 and 1.44 for predicting no change", "least_change_taken_as_resolved": "1.45 J/m²"}, "contact potential": {"bar": "missed, with an error in a change of 0.41 eV, against a bar of 0.30 and 0.82 for predicting no change", "least_change_taken_as_resolved": "0.45 eV"}}}, "warnings": ["Nothing tests how far the two crystals would react in time, or whether this interface could be grown. Other faces, endings or oxygen contents can give very different values."], "substrate": {"formula": "NbSi2", "space_group": "P6_222", "lattice_lengths_A": [4.785, 4.785, 6.576], "face": "(0001)", "cells_in_the_ending": 1, "outer_planes_before_relaxing": "NbSi₂, NbSi₂ at 2.2 Å", "on_the_relaxed_bare_face": "each element's outermost atom lies at a depth of 0.0 Å for Si and 0.1 Å for Nb", "bare_work_function_eV": 4.15}, "film": {"formula": "Mo2GaC", "space_group": "P6_3/mmc", "lattice_lengths_A": [3.046, 3.046, 13.104], "face": "(0001)", "cells_in_the_ending": 1, "outer_planes_before_relaxing": "Mo, C at 1.2 Å, Mo at 2.3 Å", "on_the_relaxed_bare_face": "each element's outermost atom lies at a depth of 0.0 Å for Mo, 1.0 Å for C and 4.2 Å for Ga", "note": "The lattice lengths are the unstrained crystal's, and the bare levels the strained film's.", "bare_work_function_eV": 4.68}, "fit": "7 cells of Mo₂GaC(0001) on 3 of NbSi₂(0001), with [1-540] along [1-100], in 59.5 Å² and 110 atoms; the film is strained by +2.8% and +2.8% in the plane and −3.8% along its normal", "values": {"work_of_separation_J_per_m2": 5.03, "shortest_distance_across_A": 2.48, "contact_potential_eV": 0.53}, "standard_errors": {}, "definitions": {"work_of_separation_J_per_m2": "The energy to part the interface into two relaxed slabs, with the film still strained.", "shortest_distance_across_A": "The shortest distance between an atom of the substrate and one of the film.", "contact_potential_eV": "The film's work function less the substrate's, on the bare faces that join."}, "search": ["the learned potential PET-MAD, with D3's dispersion, relaxed 32 placings of 2 pairs of endings, and has a work of separation of 5.46 J/m² for this one", "NbSi₂ ends, before relaxing and in one cell of its face, in NbSi₂, NbSi₂ at 2.2 Å", "Mo₂GaC ends, before relaxing and in one cell of its face, in Mo, C at 1.2 Å, Mo at 2.3 Å"], "other_endings": [], "bonding": "shortest distance across 2.48 Å (Mo–Si, the film's atom first); contacts within 1.17 times their covalent radii and 0.7 Å of both atoms' shortest: Mo–Si 21.9 per nm² at 2.48–3.06 Å, Mo–Nb 10.1 per nm² at 2.66–3.15 Å", "structure": {"cell_A": [[0.0, 8.287, 0.0], [-7.177, -4.144, 0.0], [0.0, 0.0, 38.4]], "symbols": "Nb Si Si Nb Si Si Nb Si Si Nb Si Si Nb Si Si Nb Si Si Nb Si Si Nb Si Si Nb Si Si Nb Si Si Nb Si Si Nb Si Si Nb Si Si Nb Si Si Nb Si Si Nb Si Si Nb Si Si Nb Si Si Ga Mo C Mo Ga Mo C Mo Ga Mo C Mo Ga Mo C Mo Ga Mo C Mo Ga Mo C Mo Ga Mo C Mo Ga Mo C Mo Ga Mo C Mo Ga Mo C Mo Ga Mo C Mo Ga Mo C Mo Ga Mo C Mo Ga Mo C Mo", "substrate_atoms": 54, "positions_from_the_learned_potential_A": [[-4.78, 4.15, 7.38], [-2.34, 2.78, 7.32], [-4.85, 1.37, 7.32], [-3.59, 2.07, 9.51], [-6.04, 3.49, 9.5], [-1.15, 0.66, 9.5], [-1.2, 2.07, 11.68], [-3.54, 3.49, 11.69], [-3.64, 0.66, 11.68], [-4.78, 4.14, 13.86], [-2.39, 2.83, 13.88], [-4.78, 1.32, 13.87], [-3.58, 2.05, 16.07], [-6.05, 3.45, 15.98], [-1.13, 0.68, 16.05], [-1.13, 2.13, 18.19], [-3.77, 3.36, 18.31], [-3.58, 0.74, 18.42], [-7.18, 0.0, 7.38], [-4.73, -1.36, 7.32], [-0.06, 1.37, 7.32], [-5.98, -2.07, 9.51], [-1.25, 3.49, 9.5], [-3.54, 4.8, 9.5], [-3.59, -2.07, 11.68], [-5.93, -0.65, 11.69], [-6.03, 4.8, 11.68], [-0.0, 4.15, 13.87], [-4.76, -1.31, 13.85], [-0.01, 1.31, 13.85], [-5.97, -2.04, 15.99], [-1.25, 3.49, 16.05], [-3.55, 4.77, 16.04], [-3.57, 6.13, 18.18], [-5.82, -0.7, 18.27], [-5.99, 4.78, 18.01], [-2.39, 0.0, 7.38], [-7.12, 2.78, 7.32], [-2.45, 5.51, 7.32], [-1.2, 6.22, 9.51], [-3.65, -0.65, 9.5], [-5.93, 0.66, 9.5], [-5.98, 2.07, 11.68], [-1.14, -0.65, 11.69], [-1.24, 4.8, 11.68], [-2.39, 0.0, 13.87], [-0.02, 6.95, 13.85], [-2.4, 5.46, 13.88], [-1.21, 6.22, 16.07], [-3.64, -0.66, 16.06], [-5.91, 0.65, 16.06], [-6.09, 2.09, 18.19], [-1.23, -0.56, 18.32], [-1.19, 4.84, 18.38], [-4.25, 5.43, 31.08], [-5.96, -3.44, 29.04], [-5.62, -1.67, 27.92], [-4.26, 5.44, 26.78], [-5.97, -3.44, 24.77], [-4.27, 5.43, 22.7], [-5.65, -1.65, 21.54], [-5.96, 4.84, 20.47], [-6.3, 3.07, 31.08], [-0.84, 6.62, 29.04], [-0.5, 0.11, 27.92], [-6.31, 3.07, 26.78], [-0.84, 6.62, 24.77], [-6.29, 3.1, 22.73], [-0.49, 0.1, 21.58], [-0.89, 6.57, 20.53], [-3.23, 2.48, 31.08], [-4.94, 1.89, 29.04], [-4.6, 3.66, 27.92], [-3.23, 2.48, 26.78], [-4.94, 1.88, 24.77], [-3.2, 2.53, 22.77], [-4.57, 3.68, 21.56], [-4.85, 1.87, 20.55], [-1.18, 4.84, 31.08], [-2.89, 4.25, 29.04], [-2.55, 6.03, 27.92], [-1.18, 4.85, 26.78], [-2.89, 4.25, 24.77], [-1.19, 4.83, 22.76], [-2.59, 6.03, 21.61], [-2.77, 4.22, 20.42], [-5.28, 0.11, 31.08], [-6.99, -0.48, 29.04], [-6.65, 1.29, 27.92], [-5.28, 0.11, 26.78], [-6.99, -0.48, 24.77], [-5.33, 0.09, 22.78], [-6.63, 1.33, 21.66], [-7.0, -0.35, 20.42], [-2.2, -0.48, 31.08], [-3.91, -1.07, 29.04], [-3.57, 0.7, 27.92], [-2.21, -0.48, 26.78], [-3.92, -1.08, 24.77], [-2.2, -0.52, 22.79], [-3.58, 0.7, 21.8], [-3.96, -0.97, 20.52], [-0.15, 1.88, 31.08], [-1.86, 1.29, 29.04], [-1.52, 3.07, 27.92], [-0.16, 1.89, 26.78], [-1.86, 1.29, 24.77], [-0.13, 1.88, 22.71], [-1.49, 3.04, 21.6], [-1.94, 1.21, 20.54]], "relaxed_positions_A": [[-4.78, 4.15, 7.38], [-2.34, 2.78, 7.32], [-4.85, 1.37, 7.32], [-3.59, 2.07, 9.51], [-6.04, 3.49, 9.5], [-1.15, 0.66, 9.5], [-1.2, 2.07, 11.68], [-3.54, 3.49, 11.69], [-3.64, 0.66, 11.68], [-4.78, 4.13, 13.88], [-2.38, 2.82, 13.9], [-4.79, 1.32, 13.89], [-3.57, 2.05, 16.1], [-6.08, 3.46, 16.02], [-1.11, 0.66, 16.07], [-1.13, 2.11, 18.22], [-3.77, 3.37, 18.33], [-3.58, 0.74, 18.47], [-7.18, 0.0, 7.38], [-4.73, -1.36, 7.32], [-0.06, 1.37, 7.32], [-5.98, -2.07, 9.51], [-1.25, 3.49, 9.5], [-3.54, 4.8, 9.5], [-3.59, -2.07, 11.68], [-5.93, -0.65, 11.69], [-6.03, 4.8, 11.68], [-0.0, 4.14, 13.89], [-4.77, -1.31, 13.87], [-0.01, 1.32, 13.87], [-5.98, -2.05, 16.05], [-1.25, 3.51, 16.09], [-3.53, 4.79, 16.07], [-3.55, 6.15, 18.24], [-5.84, -0.68, 18.29], [-5.99, 4.77, 18.11], [-2.39, 0.0, 7.38], [-7.12, 2.78, 7.32], [-2.45, 5.51, 7.32], [-1.2, 6.22, 9.51], [-3.65, -0.65, 9.5], [-5.93, 0.66, 9.5], [-5.98, 2.07, 11.68], [-1.14, -0.65, 11.69], [-1.24, 4.8, 11.68], [-2.39, 0.0, 13.89], [-0.01, 6.95, 13.87], [-2.4, 5.46, 13.88], [-1.22, 6.2, 16.07], [-3.65, -0.67, 16.09], [-5.91, 0.64, 16.09], [-6.05, 2.1, 18.22], [-1.21, -0.61, 18.28], [-1.16, 4.89, 18.43], [-4.29, 5.46, 31.16], [-6.0, -3.41, 29.11], [-5.66, -1.64, 27.99], [-4.29, 5.47, 26.86], [-6.0, -3.41, 24.85], [-4.25, 5.46, 22.75], [-5.66, -1.6, 21.65], [-5.97, 4.91, 20.58], [-6.34, 3.1, 31.16], [-0.87, 6.65, 29.11], [-0.53, 0.14, 27.99], [-6.34, 3.1, 26.86], [-0.87, 6.65, 24.85], [-6.35, 3.13, 22.78], [-0.53, 0.15, 21.64], [-0.96, 6.63, 20.55], [-3.26, 2.51, 31.16], [-4.97, 1.92, 29.11], [-4.63, 3.69, 27.99], [-3.27, 2.51, 26.86], [-4.98, 1.91, 24.85], [-3.22, 2.56, 22.84], [-4.6, 3.7, 21.62], [-4.86, 1.89, 20.62], [-1.21, 4.87, 31.16], [-2.92, 4.28, 29.11], [-2.58, 6.06, 27.99], [-1.22, 4.88, 26.86], [-2.92, 4.28, 24.85], [-1.23, 4.88, 22.81], [-2.62, 6.07, 21.64], [-2.79, 4.21, 20.45], [-5.31, 0.14, 31.16], [-7.02, -0.45, 29.11], [-6.68, 1.32, 27.99], [-5.32, 0.14, 26.86], [-7.03, -0.45, 24.85], [-5.38, 0.17, 22.85], [-6.67, 1.37, 21.66], [-7.01, -0.32, 20.47], [-2.24, -0.45, 31.16], [-3.95, -1.04, 29.11], [-3.61, 0.73, 27.99], [-2.24, -0.45, 26.86], [-3.95, -1.05, 24.85], [-2.24, -0.48, 22.85], [-3.6, 0.75, 21.89], [-4.0, -0.92, 20.58], [-0.19, 1.91, 31.16], [-1.9, 1.32, 29.11], [-1.56, 3.1, 27.99], [-0.19, 1.92, 26.86], [-1.9, 1.32, 24.85], [-0.17, 1.96, 22.76], [-1.53, 3.08, 21.64], [-1.97, 1.25, 20.6]], "largest_force_eV_per_A": 0.055}, "run_times": ["structure search with the learned potential PET-MAD and D3 (110 atoms): 128 s on 16 vCPUs (Intel Xeon).", "r²SCAN+rVV10 relaxation of a slab in our DFT code, 3 runs (54 to 110 atoms): 35 to 178 s each on 16 vCPUs (Intel Xeon).", "r²SCAN+rVV10 single point of a slab in our DFT code, 3 runs (54 to 110 atoms): 68 to 391 s each on 16 vCPUs (Intel Xeon)."]}